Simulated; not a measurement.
{"formula": "Cs3Au2Br", "space_group": "P4/mmm", "property": "electric field gradients and quadrupole couplings", "method": {"name": "r²SCAN", "program": "dft", "known_error": "These runs use's own PAW data, which differ from the ground state's."}, "notes": ["The gradients are for atoms at rest. Vzz is the tensor's principal value of largest size. A coupling is the size of eQVzz/h, for the isotope's tabulated quadrupole moment Q (Stone, IAEA, INDC(NDS)-0833, 2021). A site's number counts its element's sites in the structure's order.", "Spin–orbit coupling is left out, which can move the gradients at and beside Au. In our tests it moved some heavy elements' by next to nothing, and Bi's in Bi₂Se₃ by over half.", "The remaining notes are on the crystal's structure and ground state.", "In an intermetallic compound, boride, carbide or silicide of a transition metal, the gap in r²SCAN can be too wide as well as too narrow."], "structure": {"cell": {"a": 4.289, "c": 12.927}, "sites": [["Cs", "1a", 0, 0, 0], ["Cs", "2g", 0, 0, 0.3334], ["Au", "2h", 0.5, 0.5, 0.1635], ["Br", "1d", 0.5, 0.5, 0.5]], "relaxed_in": "r²SCAN", "starting_structure": "a calculated one from the Alexandria database"}, "values": {"sites": {"Cs1": {"Vzz_1e21_V_per_m2": 0.063, "asymmetry": 0.0, "isotope": "133Cs", "quadrupole_coupling_size_MHz": 0.0052, "highest_NQR_line_MHz": 0.0011}, "Cs2": {"Vzz_1e21_V_per_m2": -0.54, "asymmetry": 0.0, "isotope": "133Cs", "quadrupole_coupling_size_MHz": 0.044, "highest_NQR_line_MHz": 0.01}, "Au": {"Vzz_1e21_V_per_m2": 0.189, "asymmetry": 0.0, "Vzz_axis": "along c", "isotope": "197Au", "quadrupole_coupling_size_MHz": 2.5, "highest_NQR_line_MHz": 1.25}, "Br": {"Vzz_1e21_V_per_m2": 1.32, "asymmetry": 0.0, "isotope": "79Br", "quadrupole_coupling_size_MHz": 9.86, "highest_NQR_line_MHz": 4.93}}}, "ground_state": {"method": "r²SCAN", "program": "dft", "energy_above_hull_meV_per_atom": 8, "magnetic_order": "none"}, "notes_on_the_results": {"notes": ["By Löwdin's projections in the DFT code, Au's d orbitals hold 9.83 electrons, and dxy + dx²−y² − (dxz + dyz)/2 − dz² is 0.00, with z along the axis of Vzz. These counts move charge from anions to cations, so they compare only between sites with like neighbours, and to about 0.03 electron. A positive imbalance makes Vzz more positive, but uneven p orbitals, which aren't counted, often outweigh it.", "The gradient at Au is less sure than the known error says. Those of linear gold(I) were 11 to 38% too small, and those of square-planar gold(III) up to 1.9 mm/s off, most of all where the measured one is near zero."]}, "run_times": {"this_property": ["r²SCAN single point with electric field gradients (6 atoms, 144 k-points): 11 s on 4 vCPUs (Intel Xeon).", "r²SCAN single point (6 atoms, 144 k-points): 16 s on 4 vCPUs (Intel Xeon).", "Together these used 1.8 vCPU-minutes."]}}